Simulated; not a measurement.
{"formula": "PtSbS", "space_group": "P2_13", "property": "optical response and colour of a metal", "method": {"name": "r²SCAN", "program": "dft", "known_error": "In our tests on 21 metals, its reflectance near 633 nm missed the measured one by 4 percentage points in the median, but by 19 to 28 in copper, TiN and AuAl₂, and in an earlier test by 38 in VN."}, "notes": ["The spectrum is that of independent particles, without local fields or spin–orbit coupling. The free electrons' damping isn't calculated, but taken as 0.1 eV. The transitions between bands are smeared by 0.1 eV, and their lifetimes, which would smooth peaks and dips, are left out.", "A reflectance is a flat surface's at normal incidence, and the colour is that of its mirror reflection in daylight. They and ε are means over polarisations. The film is free-standing and has that mean ε, and the sunlight is AM1.5G. The sphere is far smaller than the wavelength, and a value for a range is a mean over photon energy. The dip is the lowest clear local minimum from 390 to 750 nm, and its place is only rough.", "The lowest plasmon is taken as the first energy at which ε₁ rises through zero with an ε₂ under 2, or under 5 if that zero is sharp. The strongest peak of energy loss can lie far higher. Over 8 eV ε₁ often grazes zero, so the plasmon can be many eV wide, and another zero could have counted. Its energy hasn't been tested against measurement."], "values": {"unscreened_plasma_energy_of_free_electrons_eV": 2.64, "lowest_plasmon_eV": 19.47, "interband_onset_eV": null, "reflectance_percent": {"450 nm": 41, "550 nm": 40, "633 nm": 33, "650 nm": 33}, "permittivity_at_633_nm": {"ε1": 7.1, "ε2": 8.4}, "dip_in_reflectance": {"wavelength_nm": 650, "reflectance_percent": 33}, "interband_ε2": {"0.5 eV": 95, "0.75 eV": 38, "1 eV": 27, "1.25 eV": 14, "1.5 eV": 11, "2 eV": 8.3, "3 eV": 12, "5 eV": 11}, "colour_CIELAB": {"L*": 69, "a*": -5, "b*": -2, "C*": 5}, "sunlight_absorbed_by_an_opaque_piece_percent": 53, "daylight_through_a_10_nm_film_percent": 35, "absorption_of_a_small_sphere_in_water_um2_per_um3": {"400 to 700 nm": 12, "700 to 1350 nm": 9.4}, "mean_interband_ε2_from_800_to_2500_nm": 33}, "structure": {"cell": {"a": 6.245}, "sites": [["Pt", "4a", 0.2571, 0.2571, 0.2571], ["Sb", "4a", 0.6286, 0.6286, 0.6286], ["S", "4a", 0.862, 0.862, 0.862]], "relaxed_in": "r²SCAN", "starting_structure": "a calculated one from the Materials Project"}, "ground_state": {"method": "r²SCAN", "program": "dft", "energy_above_hull_meV_per_atom": 29, "magnetic_order": "none"}, "notes_on_the_results": {"notes": ["The mean ε₁ first rises through zero at 0.25 eV, but with an ε₂ of 72 that is too damped to count as a plasmon. The lowest zero that is sharp, or has little loss, is the plasmon at 19.47 eV.", "Up to 8 eV, the mean ε₂ of the transitions between bands has local peaks of 97 at 0.5 eV and 15 at 3.5 eV. It is already over 1 at 0.3 eV, the lowest energy that is looked at, so no onset is given. A clear window, in which it stays under 1 just above the plasmon, is looked for only where the plasmon lies under 5 eV.", "Between 0.5 and 5 eV, a small sphere of it in water absorbs with its most prominent peak at 1.59 eV, where its cross-section for each volume is 14 μm² per μm³ and ε is 1.4 + 9.8i. By 5 eV that cross-section has risen further, to 47. The sphere's plasmon needs ε₁ near −3.5 and a small ε₂."]}, "run_times": {"this_property": ["r²SCAN single point with independent-particle optics (12 atoms, 250 k-points, 90 empty bands): 19 min on 4 vCPUs (Intel Xeon)."]}}